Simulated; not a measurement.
{"formula": "HfRhPtIn", "space_group": "F-43m", "property": "plasma frequency and Fermi velocity", "method": {"name": "r²SCAN", "program": "The DFT code and BoltzTraP2 26.3.1", "known_error": "In our tests on 28 metals, its plasma frequencies missed the measured ones by 13% in the median and were mostly too high, most of all in the magnets Fe and FeSn, at 1.7 and 2.6 times the measured."}, "notes": ["BoltzTraP2 interpolated the bands from 256 irreducible k-points. The sums over the Fermi surface are at 300 K, without spin–orbit coupling. The plasma frequency is Drude's, unscreened. All electrons are taken to have one mean free path λ, which isn't calculated. Correlations that make electrons heavier are left out."], "values": {"plasma_frequency_eV": 5.2, "rms_fermi_velocity_1e5_m_per_s": 5.92, "resistivity_times_mean_free_path_1e-16_ohm_m2": 11.0}, "structure": {"cell": {"a": 6.511}, "sites": [["Hf", "4a", 0, 0, 0], ["Rh", "4c", 0.25, 0.25, 0.25], ["Pt", "4d", 0.75, 0.75, 0.75], ["In", "4b", 0.5, 0.5, 0.5]], "relaxed_in": "r²SCAN", "starting_structure": "a calculated one from the Alexandria database"}, "ground_state": {"method": "r²SCAN", "program": "dft", "energy_above_hull_meV_per_atom": 72, "magnetic_order": "none"}, "notes_on_the_results": {"notes": ["On their own k-mesh, these sums have 0.51 states per eV and atom at the Fermi level."]}, "run_times": {"this_property": ["r²SCAN single point with band energies, 5 runs (4 atoms, 9×9×9 k-mesh): from 11 s (bands at 45 k-points) to 32 s (bands at 320 k-points) on 4 vCPUs (Intel Xeon), summing to 1.7 min.", "BoltzTraP2, band interpolation and Boltzmann transport, 3 runs (4 atoms, 4 bands): from 8 s (256 irreducible k-points) to 10 s (104 irreducible k-points) on 4 vCPUs (AMD EPYC), summing to 28 s.", "Together these used 8.7 vCPU-minutes."]}}